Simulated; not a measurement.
{"material": "amorphous In₄₂Ga₃₂Sn₂₆ oxide", "family": "amorphous oxide semiconductors", "design": {"base": "In", "second": "Sn", "second_percent": 26, "third": "Ga", "third_percent": 32, "fourth": null, "fourth_percent": 0}, "nominal_atomic_percent": {"Ga": 12.17, "In": 15.97, "O": 61.98, "Sn": 9.89}, "method": "One cell of this glass, which learned potentials quenched from the melt and DFT then relaxed. One cell's values scatter about the glass's. Springs kept the hot anions from pairing. So fast a quench leaves more disorder than a real glass has, and the composition may really crystallise or unmix. VASP then calculated the cells in r²SCAN+rVV10 at one k-point, without spin. A cell counts as relaxed if no force is over 0.15 eV/Å. A learned potential proposes how the ions follow a strain or a field, and directions in which it slides are pinned. That can leave one cell's modulus a fifth too high. The moduli are Voigt's averages, an upper bound. Neighbours are counted within 1.32 times the cation's usual distance to its three nearest anions, and their means are over the cations. The mean bond length averages each kind of bond's median. The formation energy is from the elements' crystals and molecules, whose runs had their own cutoff and k-meshes, with no correction. The electrons' responses are plain r²SCAN's. ε∞ is from our DFT code, by perturbation theory on a 3×3×3 mesh, with the cells as VASP had relaxed them. The ions' part of κ is VASP's, with Born charges from a finite field at one k-point. The spectrum is VASP's, of independent electrons on a 3×3×3 mesh, with the empty bands raised by HSE06's shift. Tauc's line is fitted where α is 30,000 to 200,000 per cm, and no gap is given where it ends well below the cells' lowest transitions. The index is at 633 nm, from our DFT code's ε∞, with that spectrum's dispersion.", "check_against_measurements": {"summary": "Against measurements on dense films and bulk glasses of oxides and oxynitrides, this method's mean error, and its root-mean-square error in a change, were: density 1% low and 5% (45 cases); Young's modulus 18% low and 21% (29 cases); index 1% high and 3% (34 cases); dielectric constant κ 3% low and 37% (76 cases); Tauc gap 13% low and 23% (31 cases, and 1 with no value). Over amorphous materials of all sorts, they were 1% high and 2% for 50 bond lengths, and 1% high and 13% for 53 coordination numbers. No formation energy or thermal conductivity was compared. Those cases had ε∞ from VASP's finite field at one k-point, so the index and κ with our DFT code's ε∞ haven't been compared with measurements.", "properties": {"density": {"bar": "met", "least_change_taken_as_resolved": "12%"}, "Young's modulus": {"bar": "missed, with an error in a change of 21% (23% among films), against a bar of 11% and 64% for predicting no change", "least_change_taken_as_resolved": "26%"}, "refractive index": {"bar": "missed, with an error in a change of 4.1% among films, against a bar of 3.5% and 19% for predicting no change", "least_change_taken_as_resolved": "7%"}, "dielectric constant κ": {"bar": "missed, with an error in a change of 37% (45% among films), against a bar of 15% and 90% for predicting no change", "least_change_taken_as_resolved": "57%"}, "mean bond length": {"bar": "missed, with an error in a change of 2.7% among films, against a bar of 2% and 22% for predicting no change", "least_change_taken_as_resolved": "4%"}, "mean coordination number": {"bar": "missed, with an error in a change of 13% (15% among films), against a bar of 10% and 69% for predicting no change", "least_change_taken_as_resolved": "17%"}}}, "atoms_in_the_cell": {"Ga": 12, "In": 16, "O": 62, "Sn": 10}, "density_g_per_cm3": 6.349, "youngs_modulus_gpa": 98.504, "mean_coordination": 5.368, "mean_bond_length_angstrom": 2.051, "formation_energy_ev_per_atom": -1.823, "static_dielectric_constant": 16.643, "refractive_index": 2.113, "bulk_modulus_gpa": 106.414, "shear_modulus_gpa": 36.599, "electronic_dielectric_constant": 4.23, "hse06_gap_between_levels_at_gamma_ev": 2.3, "failures": [], "structure_from_the_learned_potential": {"cubic_cell_side_angstrom": 10.847, "positions_angstrom": {"Ga": [[8.055, 2.017, 9.856], [0.538, 10.419, 3.345], [6.228, 6.972, 7.338], [9.559, 8.273, 3.716], [5.297, 10.085, 6.517], [2.836, 9.829, 8.616], [5.181, 2.084, 10.371], [7.013, 7.769, 4.762], [9.557, 9.318, 9.867], [3.189, 0.356, 4.401], [1.26, 0.717, 10.772], [2.447, 5.583, 1.049]], "In": [[6.309, 1.983, 2.817], [1.448, 8.939, 6.205], [6.718, 4.817, 0.794], [9.026, 0.165, 1.511], [1.179, 6.903, 8.822], [0.718, 5.519, 3.397], [10.668, 2.216, 4.648], [10.523, 4.613, 6.78], [10.32, 3.567, 1.15], [4.775, 5.256, 3.339], [2.429, 3.324, 8.888], [6.377, 9.808, 9.257], [3.8, 10.387, 1.29], [3.273, 8.069, 3.44], [8.355, 4.821, 4.028], [0.96, 8.441, 0.96]], "O": [[9.712, 6.432, 3.904], [10.334, 3.769, 3.282], [8.768, 5.099, 0.308], [1.035, 1.823, 9.301], [6.837, 3.372, 10.02], [2.674, 3.977, 0.032], [5.657, 8.375, 5.938], [6.524, 2.928, 7.15], [6.972, 0.141, 2.079], [2.186, 5.203, 8.04], [10.157, 9.152, 2.176], [10.81, 7.69, 7.088], [2.752, 4.363, 2.716], [5.112, 9.216, 0.119], [4.189, 6.375, 1.653], [4.48, 0.695, 5.678], [7.69, 8.179, 3.06], [10.555, 7.724, 10.236], [0.371, 8.94, 4.473], [6.569, 5.987, 4.18], [2.563, 8.146, 7.843], [10.555, 10.546, 0.024], [7.319, 5.631, 8.45], [6.628, 7.06, 0.625], [1.617, 10.676, 7.425], [5.561, 7.872, 8.803], [0.641, 2.748, 6.764], [9.749, 0.808, 5.987], [7.993, 9.588, 0.078], [7.828, 7.039, 6.361], [9.025, 3.625, 5.669], [3.43, 3.358, 6.329], [3.564, 1.255, 0.111], [5.078, 3.341, 3.961], [1.17, 5.346, 5.468], [0.574, 5.286, 1.197], [5.161, 2.984, 1.221], [8.989, 1.968, 8.288], [8.557, 9.132, 5.111], [2.012, 9.823, 2.242], [10.02, 0.809, 3.174], [4.437, 2.827, 8.833], [6.559, 0.892, 10.004], [5.007, 5.535, 7.08], [5.103, 5.25, 10.171], [4.526, 10.346, 8.197], [8.384, 8.107, 8.826], [9.786, 10.14, 8.193], [9.093, 2.051, 0.489], [2.225, 9.936, 10.38], [2.591, 7.048, 10.561], [3.636, 6.395, 4.695], [3.122, 9.434, 4.989], [3.902, 1.113, 2.829], [4.888, 9.127, 2.693], [7.475, 3.761, 2.456], [1.748, 7.107, 2.441], [7.037, 10.594, 7.215], [10.39, 5.416, 8.657], [6.871, 1.663, 4.893], [1.18, 1.937, 1.332], [1.46, 0.865, 4.428]], "Sn": [[3.069, 5.302, 6.246], [0.017, 1.046, 7.703], [5.814, 4.309, 8.524], [9.053, 8.622, 6.939], [3.072, 2.695, 1.609], [8.848, 6.266, 9.597], [6.637, 8.929, 1.598], [4.745, 7.154, 10.568], [5.146, 2.571, 5.752], [7.976, 1.537, 6.541]]}}, "structure_relaxed_by_dft": {"cubic_cell_side_angstrom": 10.827, "positions_angstrom": {"Ga": [[8.044, 2.007, 9.833], [0.538, 10.401, 3.336], [6.215, 6.952, 7.294], [9.565, 8.233, 3.708], [5.278, 10.057, 6.489], [2.848, 9.804, 8.615], [5.173, 2.062, 10.331], [7.014, 7.75, 4.729], [9.547, 9.315, 9.859], [3.186, 0.377, 4.415], [1.282, 0.719, 10.771], [2.443, 5.575, 1.041]], "In": [[6.295, 1.972, 2.804], [1.431, 8.945, 6.217], [6.691, 4.802, 0.788], [9.001, 0.157, 1.52], [1.149, 6.895, 8.804], [0.733, 5.5, 3.399], [10.651, 2.21, 4.648], [10.451, 4.619, 6.764], [10.281, 3.564, 1.153], [4.741, 5.265, 3.351], [2.417, 3.321, 8.877], [6.395, 9.755, 9.219], [3.825, 10.365, 1.299], [3.234, 8.091, 3.473], [8.325, 4.79, 4.013], [0.978, 8.425, 0.95]], "O": [[9.701, 6.391, 3.923], [10.317, 3.756, 3.284], [8.745, 5.071, 0.299], [1.015, 1.84, 9.312], [6.814, 3.357, 9.995], [2.675, 3.963, 0.04], [5.644, 8.348, 5.897], [6.512, 2.912, 7.138], [6.936, 0.123, 2.079], [2.191, 5.21, 8.059], [10.159, 9.126, 2.173], [10.754, 7.723, 7.093], [2.737, 4.353, 2.733], [5.112, 9.191, 0.108], [4.221, 6.319, 1.611], [4.474, 0.724, 5.696], [7.698, 8.112, 3.016], [10.509, 7.702, 10.227], [0.416, 8.899, 4.458], [6.545, 5.958, 4.179], [2.555, 8.122, 7.83], [10.562, 10.515, 0.055], [7.308, 5.623, 8.416], [6.647, 7.039, 0.567], [1.627, 10.677, 7.436], [5.521, 7.844, 8.762], [0.634, 2.769, 6.757], [9.747, 0.787, 5.981], [7.992, 9.573, 0.1], [7.837, 7.044, 6.338], [8.967, 3.59, 5.665], [3.406, 3.37, 6.28], [3.541, 1.241, 0.104], [5.08, 3.347, 3.939], [1.145, 5.35, 5.48], [0.563, 5.277, 1.194], [5.151, 2.969, 1.208], [8.979, 1.991, 8.26], [8.548, 9.134, 5.062], [2.039, 9.803, 2.262], [9.985, 0.811, 3.18], [4.418, 2.816, 8.795], [6.555, 0.863, 9.961], [4.994, 5.511, 7.04], [5.076, 5.228, 10.123], [4.54, 10.33, 8.189], [8.321, 8.139, 8.81], [9.781, 10.154, 8.201], [9.088, 2.028, 0.486], [2.234, 9.891, 10.382], [2.572, 7.044, 10.535], [3.601, 6.403, 4.697], [3.146, 9.441, 5.037], [3.917, 1.114, 2.835], [4.888, 9.067, 2.69], [7.473, 3.738, 2.429], [1.766, 7.085, 2.428], [7.065, 10.534, 7.171], [10.335, 5.43, 8.639], [6.858, 1.654, 4.868], [1.188, 1.926, 1.369], [1.455, 0.875, 4.43]], "Sn": [[3.04, 5.313, 6.254], [0.022, 1.069, 7.704], [5.805, 4.298, 8.493], [9.003, 8.677, 6.92], [3.074, 2.692, 1.618], [8.798, 6.288, 9.6], [6.63, 8.892, 1.582], [4.729, 7.131, 10.523], [5.135, 2.591, 5.734], [7.971, 1.546, 6.509]]}}, "run_times": ["r²SCAN response to a field in our DFT code, 4 runs (100 atoms): 27 to 42 s each on one H100."]}